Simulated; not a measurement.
{"formula": "Li2MnSiO4", "space_group": "Pc", "property": "refractive index and optical absorption", "method": {"name": "r²SCAN+U by independent particles, moved to HSE06's gap, without excitons, local fields, phonons or spin–orbit coupling", "program": "dft", "known_error": "We have no test on magnets, and in our tests on 54 other crystals with direct gaps over 1.2 eV, it missed the refractive index measured below the gap by 3% on average."}, "notes": ["In a magnet one shift for all transitions is crude, and those within an ion's own shell, which colour many such crystals, are missing.", "The onsets share the error of HSE06's gap. We have no test on such salts of divalent manganese, and in our tests on ten ionic halides without moments, to which it gave 4 to 6 eV, HSE06 was 1.1 to 2.6 eV narrower than the measured band gap.", "The remaining notes are on the crystal's structure and ground state.", "In our tests on oxides of divalent Mn or Ni, the gap in r²SCAN with a U was mostly too narrow, by up to 1.8 eV.", "r²SCAN+U can choose the wrong magnetic order, or give one to a crystal that really has none."], "structure": {"cell": {"a": 4.995, "b": 5.44, "c": 8.005, "beta": 128.49}, "sites": [["Li", "2a", 0, 0.1521, 0], ["Li", "2a", 0.2518, 0.317, 0.7523], ["Mn", "2a", 0.7469, 0.3353, 0.2455], ["Si", "2a", 0.4947, 0.1694, 0.5008], ["O", "2a", 0.1732, 0.1722, 0.5067], ["O", "2a", 0.3752, 0.3209, 0.286], ["O", "2a", 0.5986, 0.1134, 0.9939], ["O", "2a", 0.8241, 0.3042, 0.717]], "relaxed_in": "r²SCAN+U (U = 1.7 eV on Mn)", "starting_structure": "a calculated one from the Materials Cloud three-dimensional crystals database, as copied in the data set Massive Atomic Diversity"}, "values": {"refractive_index_at_long_wavelengths": 1.67, "electronic_permittivity": 2.78, "refractive_index_at_589_nm": 1.69, "refractive_index_at_589_nm_by_polarisation": {"nearly perpendicular to the ab plane": 1.68, "along b": 1.69, "at 5° from a": 1.69}, "birefringence_at_long_wavelengths": 0.012, "birefringence_at_589_nm": 0.013, "abbe_number": 54, "onset_of_direct_absorption_at_1_per_μm_eV": 5.11, "onset_above_band_gap_eV": 0.3, "onset_of_direct_absorption_at_10_per_μm_eV": 6.48, "direct_absorption_at_589_nm_per_μm": 0, "efficiency_of_an_ideal_solar_cell_0.5_μm_thick_by_direct_absorption_percent": 0.0}, "ground_state": {"method": "r²SCAN+U", "program": "dft", "energy_above_hull_meV_per_atom": 7, "magnetic_order": "antiferromagnetic"}, "notes_on_the_results": {"notes": ["Every transition is moved up by 0.99 eV, which makes the least direct gap 4.87 eV, as in HSE06. The band gap in HSE06 is 4.81 eV, and without phonons nothing is absorbed between the two.", "The transition across r²SCAN+U's least direct gap is weak: its Kane energy 2|p|²/m is 0.29 eV, as a mean over polarisations. That is summed over the 2 transitions within about 0.03 eV of the lowest. The first transition at that point whose mean Kane energy is 1 eV or more lies 1.99 eV higher.", "Some polarisation reaches 1 per μm at 4.96 eV, and at 5.21 eV all of them do, a spread of 0.25 eV. The first polarisation lies along a and the last along b, 90° apart.", "Up to 12 eV, the mean ε₂, smoothed, has peaks of 2.8 at 9.1 eV and 2.8 at 11.4 eV.", "The remaining notes are on the crystal's structure and ground state.", "The crystal lies 7 meV per atom above another structure of this formula, a measured one (COD 2236685) in space group Pmn2_1."]}, "run_times": {"this_property": ["HSE06 single point with band energies (32 atoms, 16 k-points, bands at 3 k-points, spin-polarised): 1.7 min on 16 vCPUs (AMD EPYC).", "r²SCAN+U single point with independent-particle optics, 2 runs (32 atoms, 5×5×5 k-mesh, spin-polarised): 59 s (1 k-point for the optics, 70 empty bands) and 14 min (101 empty bands) on 16 vCPUs (AMD EPYC).", "Together these used 4.5 vCPU-hours."]}}